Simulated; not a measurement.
{"material": "amorphous SiO₂/largely crystalline HfO₂ with an oxide layer of 50% Sn and 50% Sr", "family": "dipole layers between amorphous silica and largely crystalline hafnia", "design": {"dopant": "Sr", "codopant": "Sn", "share": 50}, "added_cations_1e14_per_cm2": {"Sn": 3.63, "Sr": 3.63}, "method": "Learned potentials made this structure. NEP89 quenched the two films, and PET-MAD relaxed them, and then, with every mass set to 25 u, melted the middle of the stack at 5000 K, held it at 3200 K for 4.5 ps, cooled it to 1400 K in 9 ps and then to 100 K, and relaxed it. r²SCAN at 500 eV (PAW, Γ point, dipole correction) then relaxed it for up to 12 steps, towards 0.12 eV/Å. Atoms tagged 0 stayed where the potentials put them, and those tagged 2 moved as one body. The undoped stacks' and crystalline oxides' values were calculated beforehand in the DFT code, with the same PAW files. A threshold shift is the vacuum step of a blank, which is the same stack with a layer of HfO₂, less this stack's.", "check_against_measurements": "This method missed its check: for six elements, differences between mean shifts were 0.32 V off, where 0.25 was allowed and predicting no change gives 0.44. That supports a large change's direction, and not its size. The other quantities are unchecked. No measured shift was compared for Sn. Measured with Sr alone, in other stacks: the most negative of five caps of unknown dose (Kirsch et al., Applied Physics Letters, 2008), whose shifts were 0.25 to 0.6 V in size (Sivasubramani et al., VLSI Symposium 2007).", "limits": "There is no silicon channel, gate metal or fixed charge, and the layer was put at the interface by hand. The potentials have no explicit long-range electrostatics. PET-MAD's energies favour large dipoles more than r²SCAN's do, so it probably exaggerates differences between layers. The slab's free faces can set its gap. The melt's height is fixed by an assumed volume for each oxide, which the added thickness mostly repeats.", "note": "This is one small glass. Its step scatters from glass to glass by 0.6 to 1.2 V, depending on the layer, so only the mean of many is a prediction. A state's shares are as the DFT code divides it among the atoms, and another division would give other shares.", "zero_of_the_shifts": "The blank only adds HfO₂ to HfO₂, which should shift nothing, yet its vacuum step lies 0.26 ± 0.05 V from that of the stack with no layer, for an unknown cause. So the zero of these shifts is unsure by about that much, and those from the blank were mostly more negative than the measured ones.", "threshold_shift_of_all_cells_V": {"mean": -0.624, "standard_error": 0.077, "cells": 123, "mean_from_the_stack_with_no_layer": -0.378}, "r2SCAN": {"vacuum_step_hafnia_less_silica_eV": 0.291, "slab_gap_eV": 1.08, "highest_filled_state_shares": {"Si": 0.0, "O": 0.96, "Hf": 0.04, "Sn": 0.0, "Sr": 0.0}, "lowest_empty_state_shares": {"Si": 0.06, "O": 0.54, "Hf": 0.01, "Sn": 0.39, "Sr": 0.01}, "threshold_shift_V": -2.383, "largest_force_left_eV_per_angstrom": 1.14, "dopants": {"Sn": {"effective_coordination_number": 4.49, "oxygen_bond_angstrom": 2.006, "share_of_its_oxygens_on_Si": 0.53, "share_of_its_oxygens_on_Hf": 0.59}, "Sr": {"effective_coordination_number": 6.02, "oxygen_bond_angstrom": 2.598, "share_of_its_oxygens_on_Si": 0.46, "share_of_its_oxygens_on_Hf": 0.58}}, "Si_O_Si_bridges": 40, "oxygens_on_one_Si": 16, "O_O_bonds": 0}, "structure_from_the_learned_potentials": {"cell_angstrom": [10.5, 10.5, 29.0], "elements": "Si O Si Si Si O O O O Si O O Si O O O O O Si O O Si O O Si Si O Si O Si O O O O Si O O Si O Si O O O Si Si O Si Si Si O Si O O O Si O O O O O O O O Si O O O O O Si O O O Hf Hf Hf Hf Hf Hf O Hf O Hf O O O O O Hf Hf O O O O Hf O O O Hf O O O O O Hf O O O O Hf Hf Hf Hf O O O O O O O O Hf O Hf O O O Hf O O O O Hf O O O O Hf O Hf O O Hf O O Sn O O O O O Sn Sn Sr Sr O Sr O Sr O O O Sn O", "tags": "11110110001110111110001100100110001001000111100100111100011001000011011112122121111121212221122221111212121121221211221111211221112211222222122211111111111111111111", "positions_angstrom": [[0.462, 6.909, 11.018], [6.214, 8.424, 13.075], [6.297, 6.835, 13.557], [2.253, 7.168, 9.336], [8.864, 7.868, 6.255], [9.935, 2.026, 11.888], [1.389, 5.958, 10.026], [5.533, 2.681, 6.592], [7.373, 4.471, 5.953], [2.384, 2.802, 8.808], [1.173, 10.444, 11.759], [9.278, 3.941, 10.159], [5.592, 4.598, 11.542], [10.433, 10.126, 8.483], [3.463, 9.952, 10.064], [9.061, 1.36, 9.708], [9.879, 7.606, 10.034], [3.468, 1.942, 9.603], [8.311, 7.583, 9.388], [9.747, 3.645, 5.304], [7.304, 3.575, 8.397], [9.928, 2.061, 5.684], [6.28, 5.892, 12.202], [0.084, 6.692, 12.494], [4.35, 5.27, 8.712], [6.373, 3.944, 7.103], [1.962, 8.093, 10.762], [0.784, 9.171, 7.471], [3.167, 4.187, 8.593], [3.48, 3.097, 13.146], [2.114, 2.828, 12.327], [6.188, 0.344, 5.574], [8.029, 0.079, 7.419], [1.421, 7.861, 8.157], [10.051, 2.543, 10.385], [2.064, 2.247, 7.345], [4.922, 0.519, 7.926], [5.906, 1.666, 11.932], [10.311, 8.581, 6.334], [8.949, 4.845, 6.085], [3.718, 6.763, 8.792], [0.132, 0.6, 14.742], [7.546, 6.427, 14.462], [8.471, 4.605, 8.945], [4.417, 0.656, 9.487], [1.906, 10.106, 6.788], [2.13, 1.106, 6.211], [6.55, 9.828, 13.825], [5.07, 1.144, 6.426], [5.334, 5.141, 7.444], [2.497, 9.64, 11.384], [4.971, 6.534, 14.482], [5.647, 0.947, 10.493], [7.882, 5.996, 9.505], [7.746, 10.481, 5.813], [3.649, 1.097, 5.628], [9.071, 6.394, 5.58], [5.254, 4.956, 10.003], [6.468, 3.189, 11.663], [9.815, 1.931, 7.313], [0.899, 1.515, 5.213], [3.446, 9.49, 12.681], [9.45, 4.824, 7.642], [9.256, 0.728, 8.252], [8.181, 7.773, 7.74], [7.981, 8.925, 5.374], [4.176, 4.322, 12.254], [6.858, 0.546, 12.708], [8.751, 1.072, 5.096], [2.684, 5.933, 17.243], [7.631, 8.74, 10.189], [0.985, 2.72, 9.641], [9.884, 2.035, 18.221], [7.037, 9.172, 23.475], [8.323, 3.598, 18.552], [8.787, 6.588, 22.376], [5.284, 1.336, 22.373], [3.214, 0.811, 19.037], [5.284, 6.586, 22.377], [8.455, 9.315, 19.253], [6.867, 0.147, 19.589], [3.125, 2.925, 18.602], [1.075, 3.186, 18.685], [5.375, 10.392, 14.828], [1.783, 10.467, 23.844], [4.075, 1.03, 17.121], [0.04, 5.18, 21.896], [1.525, 5.283, 18.226], [0.036, 9.175, 23.475], [1.784, 6.586, 22.38], [0.032, 10.429, 21.891], [0.445, 8.035, 18.44], [5.068, 1.175, 20.157], [3.533, 10.424, 21.889], [0.036, 3.923, 23.477], [7.036, 2.45, 22.085], [1.783, 2.773, 23.901], [5.28, 6.443, 20.261], [3.346, 2.922, 16.383], [1.995, 6.762, 20.351], [8.849, 6.748, 20.242], [8.787, 8.024, 23.902], [8.65, 1.188, 20.243], [5.284, 10.465, 23.846], [7.066, 7.218, 19.416], [0.036, 7.705, 22.085], [6.691, 10.211, 17.523], [9.655, 10.289, 17.151], [8.783, 10.466, 23.85], [0.849, 9.053, 16.744], [8.786, 1.337, 22.375], [3.536, 9.173, 23.474], [10.116, 0.159, 19.187], [1.785, 8.026, 23.904], [5.349, 3.001, 15.894], [9.834, 7.973, 15.961], [7.037, 10.423, 21.89], [3.534, 7.699, 22.088], [3.406, 7.196, 17.946], [1.481, 1.553, 20.068], [5.738, 8.839, 19.694], [8.195, 8.957, 16.606], [0.035, 2.457, 22.082], [9.755, 2.041, 16.021], [1.944, 6.306, 15.846], [7.036, 7.699, 22.086], [8.782, 5.215, 23.847], [3.77, 7.822, 19.774], [8.717, 3.963, 16.707], [7.226, 7.415, 17.461], [5.285, 2.773, 23.9], [3.532, 5.172, 21.894], [0.239, 6.4, 19.528], [2.93, 9.499, 19.636], [7.033, 5.173, 21.891], [3.534, 2.45, 22.086], [5.283, 5.214, 23.849], [3.534, 3.921, 23.477], [8.787, 2.774, 23.903], [1.782, 1.338, 22.372], [10.036, 4.404, 19.361], [5.286, 8.024, 23.9], [7.036, 3.921, 23.475], [1.785, 5.216, 23.856], [3.856, 4.841, 17.02], [2.989, 6.16, 13.99], [7.824, 9.516, 14.719], [7.011, 5.085, 18.802], [10.294, 3.247, 14.462], [1.279, 2.904, 16.726], [2.442, 9.034, 15.531], [0.773, 1.866, 13.375], [6.168, 1.385, 16.615], [5.018, 3.953, 19.857], [9.112, 9.985, 11.618], [7.906, 1.557, 15.696], [6.291, 5.312, 16.307], [4.584, 1.869, 12.85], [9.87, 5.733, 14.725], [2.762, 1.662, 14.573], [1.433, 0.14, 17.96], [6.83, 2.17, 18.462], [3.417, 10.307, 14.501], [3.236, 4.021, 14.502]]}, "structure_after_r2SCAN": {"cell_angstrom": [10.5, 10.5, 29.0], "elements": "Si O Si Si Si O O O O Si O O Si O O O O O Si O O Si O O Si Si O Si O Si O O O O Si O O Si O Si O O O Si Si O Si Si Si O Si O O O Si O O O O O O O O Si O O O O O Si O O O Hf Hf Hf Hf Hf Hf O Hf O Hf O O O O O Hf Hf O O O O Hf O O O Hf O O O O O Hf O O O O Hf Hf Hf Hf O O O O O O O O Hf O Hf O O O Hf O O O O Hf O O O O Hf O Hf O O Hf O O Sn O O O O O Sn Sn Sr Sr O Sr O Sr O O O Sn O", "tags": "11110110001110111110001100100110001001000111100100111100011001000011011112122121111121212221122221111212121121221211221111211221112211222222122211111111111111111111", "positions_angstrom": [[0.768, 6.843, 11.151], [6.157, 8.502, 12.913], [6.2, 6.927, 13.373], [2.276, 7.18, 9.31], [8.864, 7.868, 6.255], [9.919, 1.945, 11.824], [1.442, 5.943, 9.954], [5.533, 2.681, 6.592], [7.373, 4.471, 5.953], [2.384, 2.802, 8.808], [1.196, 10.415, 11.723], [9.276, 3.942, 10.172], [5.564, 4.62, 11.523], [10.433, 10.126, 8.483], [3.549, 9.958, 10.125], [9.018, 1.377, 9.681], [9.865, 7.433, 10.612], [3.447, 1.924, 9.606], [8.363, 7.564, 9.423], [9.747, 3.645, 5.304], [7.304, 3.575, 8.397], [9.928, 2.061, 5.684], [6.236, 5.974, 12.048], [1.141, 6.338, 12.64], [4.35, 5.27, 8.712], [6.373, 3.944, 7.103], [2.061, 8.074, 10.772], [0.784, 9.171, 7.471], [3.167, 4.187, 8.593], [3.389, 2.984, 13.029], [2.076, 2.788, 12.117], [6.188, 0.344, 5.574], [8.029, 0.079, 7.419], [1.421, 7.861, 8.157], [10.036, 2.528, 10.349], [2.064, 2.247, 7.345], [4.922, 0.519, 7.926], [5.95, 1.715, 11.828], [10.311, 8.581, 6.334], [8.949, 4.845, 6.085], [3.718, 6.763, 8.792], [0.237, 0.514, 14.682], [7.357, 6.479, 14.359], [8.481, 4.59, 8.944], [4.441, 0.678, 9.478], [1.906, 10.106, 6.788], [2.13, 1.106, 6.211], [6.578, 9.882, 13.674], [5.07, 1.144, 6.426], [5.334, 5.141, 7.444], [2.578, 9.674, 11.439], [4.721, 6.648, 14.115], [5.728, 1.038, 10.372], [7.921, 6.001, 9.507], [7.746, 10.481, 5.813], [3.649, 1.097, 5.628], [9.071, 6.394, 5.58], [5.231, 4.907, 9.985], [6.475, 3.263, 11.664], [9.815, 1.931, 7.313], [0.899, 1.515, 5.213], [3.439, 9.542, 12.778], [9.45, 4.824, 7.642], [9.256, 0.728, 8.252], [8.181, 7.773, 7.74], [7.981, 8.925, 5.374], [4.132, 4.412, 12.294], [6.897, 0.593, 12.574], [8.751, 1.072, 5.096], [2.556, 6.076, 16.887], [7.78, 8.808, 10.14], [0.959, 2.723, 9.595], [9.828, 2.133, 18.001], [6.896, 9.23, 23.106], [8.232, 3.616, 18.381], [8.646, 6.646, 22.007], [5.144, 1.394, 22.005], [3.066, 0.836, 18.742], [5.144, 6.643, 22.008], [8.266, 9.334, 18.809], [6.712, 0.186, 19.253], [3.053, 3.007, 18.27], [0.954, 3.291, 18.433], [5.422, 10.492, 14.652], [1.643, 10.525, 23.476], [3.881, 0.983, 16.676], [-0.101, 5.237, 21.528], [1.282, 5.499, 17.739], [-0.105, 9.233, 23.107], [1.644, 6.644, 22.012], [-0.109, 10.486, 21.523], [0.264, 8.473, 18.294], [4.932, 1.223, 19.756], [3.393, 10.482, 21.521], [-0.105, 3.98, 23.109], [6.896, 2.507, 21.717], [1.642, 2.831, 23.532], [5.093, 6.471, 19.887], [3.198, 2.981, 16.187], [1.872, 6.806, 19.959], [8.718, 6.827, 19.883], [8.646, 8.082, 23.534], [8.511, 1.216, 19.859], [5.144, 10.523, 23.477], [6.882, 7.227, 19.175], [-0.104, 7.763, 21.717], [6.504, 10.261, 17.166], [9.424, 10.477, 16.854], [8.643, 10.523, 23.481], [0.666, 9.343, 16.389], [8.646, 1.395, 22.006], [3.395, 9.23, 23.105], [10.033, 0.139, 18.932], [1.644, 8.084, 23.535], [5.178, 3.053, 15.546], [9.738, 7.977, 15.861], [6.897, 10.48, 21.521], [3.394, 7.756, 21.719], [3.281, 7.318, 17.567], [1.406, 1.637, 19.759], [5.584, 8.887, 19.364], [8.056, 8.964, 16.518], [-0.106, 2.514, 21.714], [9.633, 2.0, 15.865], [1.855, 6.375, 15.404], [6.896, 7.757, 21.718], [8.642, 5.272, 23.478], [3.616, 7.911, 19.441], [8.608, 3.998, 16.511], [7.03, 7.391, 17.219], [5.145, 2.831, 23.531], [3.391, 5.23, 21.525], [0.097, 6.627, 19.154], [2.712, 9.541, 19.211], [6.892, 5.231, 21.523], [3.394, 2.508, 21.718], [5.143, 5.272, 23.481], [3.393, 3.979, 23.108], [8.646, 2.831, 23.534], [1.642, 1.396, 22.003], [9.953, 4.55, 19.023], [5.145, 8.082, 23.532], [6.895, 3.978, 23.106], [1.644, 5.274, 23.488], [3.697, 4.96, 16.632], [2.933, 5.967, 13.835], [7.856, 9.512, 14.529], [6.884, 5.066, 18.569], [10.242, 3.166, 14.271], [1.172, 3.063, 16.467], [2.385, 9.027, 15.412], [0.787, 1.803, 13.263], [6.12, 1.482, 16.275], [4.893, 3.997, 19.686], [9.154, 10.007, 11.68], [7.804, 1.69, 15.28], [6.179, 5.291, 16.166], [4.572, 1.895, 12.646], [9.751, 5.591, 14.965], [2.774, 1.733, 14.31], [1.272, 0.384, 17.57], [6.74, 2.203, 18.097], [3.459, 10.385, 14.66], [2.904, 4.03, 14.275]]}, "run_times": ["melt and quench of 2 cells with the learned potential PET-MAD, 64 runs (164 atoms): 2,154 to 6,388 s each on 4 vCPUs (AMD EPYC, Intel Xeon).", "r²SCAN relaxation, 127 runs (164 atoms): 113 to 1,072 s each on 16 vCPUs (AMD EPYC, Intel Xeon).", "HSE06 single point, 3 runs (164 atoms): 432 to 1,224 s each on 16 vCPUs (AMD EPYC, Intel Xeon)."]}